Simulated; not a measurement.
{"formula": "Sc0.733Ca0.267S", "space_group": "Fm-3m", "property": "random alloy", "of": {"alloy": "Sc1-xCaxS", "x": 0.267}, "method": {"name": "r²SCAN on a special quasirandom cell of 60 atoms, at 0 K and without the entropy of mixing", "program": "The DFT code, and icet 4.0 for the arrangement", "known_error": "We have no test on such alloys, and in our tests on eight alloys of two metals, the mixing energy missed the measured or fitted one by 17 meV per atom on average, and by 48 in Cu–Au."}, "notes": ["Sc and Ca differ by an odd number of valence electrons. The cell has no spin and no defect to compensate that, where a real alloy may trap or compensate its carriers.", "Neither end member was found to have moments, and the cell was calculated without spin.", "The distances are means over each shared site's 6 nearest atoms.", "The formation energy is relative to fcc Ca, hcp Sc (ferromagnetic in r²SCAN, unlike the real metal; the moments lower that metal by about 40 meV per Sc atom) and orthorhombic S₈."], "values": {"mixing_energy_meV_per_atom": 39.1, "interaction_parameter_eV_per_shared_site": 0.4, "formation_energy_eV_per_atom": -2.163, "density_g_per_cm3": 3.33, "volume_Å3_per_atom": 18.87, "volume_above_vegards_law_percent": -0.8, "mean_nearest_neighbour_distances_Å": {"Sc–S": 2.64, "Ca–S": 2.73}}, "structure": {"cell": {"a": 5.325}, "sites": [[{"Sc": 0.733, "Ca": 0.267}, "4a", 0, 0, 0], ["S", "4b", 0.5, 0.5, 0.5]], "relaxed_in": "r²SCAN", "starting_structure": "one between the relaxed ScS and CaS, both begun in the structure of ScS, which is a calculated one from the Materials Project"}, "ground_state": {"method": "r²SCAN", "program": "dft", "energy_above_hull_meV_per_atom": 51}, "notes_on_the_results": {"notes": ["The cell has no gap in r²SCAN, so HSE06 wasn't run.", "Among measured and predicted phases the hull is of ScS (P6_3/mmc) and CaS (Fm-3m), and lies 12 meV per atom below the end members in this structure, from which the mixing energy is taken.", "The mixing energy takes the end members on the cell's own k-points, and would be 38.9 meV per atom with them on their usual meshes. In our tests on small cells of metals, the k-points left errors of up to 4 meV per atom in the mixing energy.", "The structure is the supercell's average, in ScS's symmetry, and the atoms lie up to 0.16 Å from its sites. A learned potential took the relaxation's first steps, and DFT finished it."]}, "run_times": {"this_property": ["r²SCAN single point, 4 runs (2 atoms): from 3 s (12×12×12 k-mesh, spin-polarised, light settings) to 4 s (6×6×6 k-mesh, spin-polarised) on 4 vCPUs (AMD EPYC), summing to 13 s.", "r²SCAN relaxation, 2 runs (2 atoms, 4 steps): 4 s (14×14×14 k-mesh) and 5 s (18×18×18 k-mesh) on 4 vCPUs (AMD EPYC).", "r²SCAN single point with band energies (2 atoms, 11×11×11 k-mesh, bands at 199 k-points): 4 s on 4 vCPUs (AMD EPYC).", "The learned potential PET-MAD, first guess at the structure, which DFT may not use (2 atoms): 18 s on 4 vCPUs (AMD EPYC).", "r²SCAN single point, 5 runs (2 atoms): from 3 s (9×9×9 k-mesh) to 12 s (2,880 k-points) on 4 vCPUs (AMD EPYC), summing to 36 s.", "r²SCAN single point (60 atoms, 96 k-points): 3.0 min on 16 vCPUs (AMD EPYC).", "r²SCAN relaxation, 3 runs (2 atoms): from 5 s (5×5×5 k-mesh, 2 steps) to 6 s (6×6×6 k-mesh, 5 steps) on 4 vCPUs (AMD EPYC), summing to 17 s.", "r²SCAN relaxation (60 atoms, 48 k-points, 4 steps): 2.3 min on 16 vCPUs (AMD EPYC).", "r²SCAN single point with band energies, 2 runs (2 atoms, 6×6×6 k-mesh): 3 s (bands at 52 k-points) and 4 s (bands at 5 k-points) on 4 vCPUs (AMD EPYC).", "The learned potential PET-MAD, relaxations of the shaken end members, with the choice of their supercell (60 atoms): 23 s on 4 vCPUs (Intel Xeon).", "icet and the learned potential PET-MAD, search for a special quasirandom structure, and its relaxation to start DFT from (60 atoms): 24 s on 4 vCPUs (Intel Xeon).", "Together these used 94 vCPU-minutes.", "Its runs, timed or not, include those on its pure end members."]}}